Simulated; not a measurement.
{"formula": "NiInGaO4", "space_group": "Imma", "property": "magnetic ground state among collinear orders", "method": {"name": "r²SCAN+U (U = 2.4 eV on Ni)", "program": "dft", "known_error": "On oxides and halides with a U in our tests, it told rightly whether a magnet has a net moment or is an antiferromagnet in 158 of 184, missed measured ordered moments by 0.3 μB on average, and gave an order to 10 of 11 that really have none. Its competing phases and elements may have used any of our builds. Put on one zero, their energies agreed within 0.13 meV per atom in nine of ten, but about one magnetic run in fifty ended in another state."}, "notes": ["The moments are spins alone, and a site's is that within a sphere whose radius is about 0.4 of its atom's shortest bond.", "A label such as O1 counts that element's sites, in the structure's order.", "In our tests on oxides of divalent Mn or Ni, the gap in r²SCAN with a U was mostly too narrow, by up to 1.8 eV."], "caution": "Some of these results are doubtful; see the notes after them.", "values": {"magnetic_order": "antiferromagnetic", "kind_of_order_is_decided_in_this_method": true, "net_moment_μB_per_formula_unit": 0.0, "site_moments_μB": {"Ni": [1.7, -1.7], "O1": [0.07, -0.07], "O2": [0.03, -0.03]}, "list_of_orders": [{"order": "the ground state's order (spins opposed in none of the Ni–Ni pairs at 3.00 Å, all at 5.25 Å and none at 6.16 Å)", "energy_meV_per_magnetic_atom": -5.5}, {"order": "spins opposed in none of the Ni–Ni pairs at 3.00 Å, half at 5.25 Å and all at 6.16 Å", "energy_meV_per_magnetic_atom": -4.6}, {"order": "spins opposed in half of the Ni–Ni pairs at 3.00 Å, half at 5.25 Å and all at 6.16 Å", "energy_meV_per_magnetic_atom": -3.8}, {"order": "spins opposed in half of the Ni–Ni pairs at 3.00 Å, half at 5.25 Å and none at 6.16 Å", "energy_meV_per_magnetic_atom": -2.7}, {"order": "spins opposed in all of the Ni–Ni pairs at 3.00 Å, none at 5.25 Å and none at 6.16 Å", "energy_meV_per_magnetic_atom": -2.1}, {"order": "parallel spins", "energy_meV_per_magnetic_atom": 0}]}, "structure": {"cell": {"a": 5.998, "b": 6.157, "c": 8.508}, "sites": [["Ni", "4c", 0.25, 0.25, 0.25], ["In", "4a", 0, 0, 0], ["Ga", "4e", 0, 0.25, 0.6275], ["O", "8h", 0, 0.0074, 0.2524], ["O", "8i", 0.2499, 0.25, 0.4945]], "relaxed_in": "r²SCAN+U (U = 2.4 eV on Ni)", "starting_structure": "a calculated one from the Alexandria database"}, "ground_state": {"method": "r²SCAN+U", "program": "dft", "energy_above_hull_meV_per_atom": 43}, "notes_on_the_results": {"notes": ["By their coarse meshes of k-points, the list's energies can be several meV off.", "Spins are parallel out to 3.00 Å, and opposed in all of the Ni–Ni pairs at 5.25 Å and in none at 6.00 Å. The spins form alternating (001) layers, 4.3 Å apart.", "This is the lowest state found from ten collinear starts. The list's distances and energies, per Ni, are from rougher runs with fewer k-points, on the structure relaxed from parallel spins. With the full k-points, and relaxed only where that promised a gain, this state lies 5.5 meV per Ni below parallel spins. Relaxing this order promised next to no gain, so its structure is the one to which the parallel start relaxed. The list leaves out further states, from −0.6 up."]}}